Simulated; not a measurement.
{"material": "amorphous SiO₂/largely crystalline HfO₂ with an oxide layer of 75% Li and 25% Na", "family": "dipole layers between amorphous silica and largely crystalline hafnia", "design": {"dopant": "Li", "codopant": "Na", "share": 25}, "added_cations_1e14_per_cm2": {"Li": 5.44, "Na": 1.81}, "method": "Learned potentials made this structure. NEP89 quenched the two films, and PET-MAD relaxed them, and then, with every mass set to 25 u, melted the middle of the stack at 5000 K, held it at 3200 K for 4.5 ps, cooled it to 1400 K in 9 ps and then to 100 K, and relaxed it. r²SCAN at 500 eV (PAW, Γ point, dipole correction) then relaxed it for up to 12 steps, towards 0.12 eV/Å. Atoms tagged 0 stayed where the potentials put them, and those tagged 2 moved as one body. The undoped stacks' and crystalline oxides' values were calculated beforehand in the DFT code, with the same PAW files. A threshold shift is the vacuum step of a blank, which is the same stack with a layer of HfO₂, less this stack's.", "check_against_measurements": "This method missed its check: for six elements, differences between mean shifts were 0.32 V off, where 0.25 was allowed and predicting no change gives 0.44. That supports a large change's direction, and not its size. The other quantities are unchecked. No measured shift was compared for Li. No measured shift was compared for Na.", "limits": "There is no silicon channel, gate metal or fixed charge, and the layer was put at the interface by hand. The potentials have no explicit long-range electrostatics. PET-MAD's energies favour large dipoles more than r²SCAN's do, so it probably exaggerates differences between layers. The slab's free faces can set its gap. The melt's height is fixed by an assumed volume for each oxide, which the added thickness mostly repeats.", "note": "This is one small glass. Its step scatters from glass to glass by 0.6 to 1.2 V, depending on the layer, so only the mean of many is a prediction. A state's shares are as the DFT code divides it among the atoms, and another division would give other shares.", "zero_of_the_shifts": "The blank only adds HfO₂ to HfO₂, which should shift nothing, yet its vacuum step lies 0.26 ± 0.05 V from that of the stack with no layer, for an unknown cause. So the zero of these shifts is unsure by about that much, and those from the blank were mostly more negative than the measured ones.", "threshold_shift_of_all_cells_V": {"mean": -1.028, "standard_error": 0.078, "cells": 127, "mean_from_the_stack_with_no_layer": -0.762}, "r2SCAN": {"vacuum_step_hafnia_less_silica_eV": 0.234, "slab_gap_eV": 4.057, "highest_filled_state_shares": {"O": 0.93, "Si": 0.01, "Hf": 0.03, "Li": 0.02, "Na": 0.01}, "lowest_empty_state_shares": {"O": 0.67, "Si": 0.25, "Hf": 0.01, "Li": 0.05, "Na": 0.01}, "threshold_shift_V": -2.161, "largest_force_left_eV_per_angstrom": 0.075, "dopants": {"Li": {"effective_coordination_number": 2.73, "oxygen_bond_angstrom": 1.9, "share_of_its_oxygens_on_Si": 0.6, "share_of_its_oxygens_on_Hf": 0.53}, "Na": {"effective_coordination_number": 4.98, "oxygen_bond_angstrom": 2.395, "share_of_its_oxygens_on_Si": 0.44, "share_of_its_oxygens_on_Hf": 0.67}}, "Si_O_Si_bridges": 41, "oxygens_on_one_Si": 14, "O_O_bonds": 0}, "structure_from_the_learned_potentials": {"cell_angstrom": [10.5, 10.5, 27.0], "elements": "O O O O Si O O Si Si Si O O Si O O O O Si Si O O O O O Si Si O Si O O O O O Si Si Si O Si Si Si Si O O O O O O Si O O O O O O O O O O Si Si Si O O Si O O Si O O O Si O O O O O Hf O O Hf O O O O Hf O O O O O O O Hf O Hf O Hf O O Hf O O Hf Hf Hf Hf O Hf Hf O O Hf O O Hf O O O O O O Hf Hf O Hf O O O O O Hf Hf Hf O O Hf O Hf O O Hf O O O Li Na Li Li O Li Li O O Li Na O", "tags": "101101000001100010010001011001010111111110001101100101011110111010010001211112222122122111112211122211121112211212122121211121121212222212211222111111111111", "positions_angstrom": [[2.373, 6.79, 10.31], [8.428, 9.501, 7.287], [1.024, 2.766, 9.628], [2.358, 4.364, 11.256], [6.46, 1.243, 5.811], [8.134, 7.299, 12.074], [7.334, 5.438, 5.528], [0.918, 10.482, 6.325], [5.293, 10.36, 8.056], [8.407, 6.592, 5.986], [3.147, 2.494, 5.894], [10.158, 1.436, 14.054], [7.148, 7.215, 10.753], [2.041, 4.934, 5.864], [6.105, 4.55, 7.778], [6.341, 0.931, 7.403], [5.26, 2.763, 9.624], [0.314, 2.493, 8.138], [7.405, 8.448, 7.983], [1.818, 10.032, 10.021], [0.814, 1.424, 7.047], [8.409, 8.034, 5.156], [5.873, 8.886, 7.594], [4.502, 5.266, 9.874], [0.693, 5.272, 6.732], [5.839, 1.377, 10.308], [5.554, 1.116, 11.856], [3.574, 0.929, 5.939], [9.287, 2.164, 8.531], [5.866, 7.217, 13.916], [3.861, 0.274, 7.415], [4.039, 5.913, 12.338], [2.281, 0.068, 5.427], [0.627, 9.477, 9.16], [3.333, 5.622, 10.901], [0.843, 3.903, 10.831], [5.377, 3.068, 13.466], [0.938, 6.56, 9.517], [8.985, 1.144, 9.837], [9.533, 2.195, 12.784], [4.341, 7.782, 16.825], [7.872, 6.982, 7.478], [10.147, 10.115, 5.376], [5.003, 0.852, 5.141], [4.442, 0.655, 14.31], [0.163, 7.947, 9.612], [0.218, 3.897, 7.396], [4.578, 1.658, 13.046], [5.924, 7.47, 16.962], [9.927, 5.966, 5.961], [1.153, 6.205, 7.959], [5.657, 7.71, 11.325], [7.592, 0.254, 5.15], [5.152, 0.076, 9.62], [3.555, 4.084, 7.904], [7.399, 1.255, 9.982], [7.177, 5.751, 10.202], [9.503, 1.315, 11.39], [6.849, 3.157, 14.209], [6.264, 4.364, 6.146], [4.827, 7.36, 12.669], [9.734, 10.3, 9.403], [0.192, 5.274, 10.207], [4.898, 4.13, 8.818], [0.997, 2.982, 16.108], [6.743, 2.852, 5.696], [3.355, 4.049, 6.279], [6.529, 2.371, 15.621], [0.94, 9.397, 7.529], [4.732, 4.597, 5.59], [8.635, 9.6, 5.678], [7.507, 8.358, 9.594], [4.858, 9.776, 20.044], [8.682, 6.063, 16.134], [7.235, 4.704, 14.336], [6.296, 4.535, 17.494], [2.35, 2.808, 17.683], [7.627, 1.03, 21.804], [2.329, 9.774, 19.838], [1.087, 2.776, 21.426], [7.627, 8.032, 21.815], [9.42, 9.884, 16.419], [7.627, 4.525, 21.81], [5.184, 4.53, 21.852], [7.733, 9.983, 17.67], [5.183, 8.024, 21.855], [4.862, 2.778, 20.039], [3.647, 8.373, 12.99], [8.819, 1.144, 18.139], [3.534, 6.503, 16.247], [3.43, 4.575, 18.205], [8.424, 8.148, 14.754], [6.332, 2.777, 21.432], [10.105, 9.776, 20.047], [7.748, 6.567, 13.87], [3.185, 2.178, 12.491], [2.093, 6.214, 17.724], [5.185, 1.029, 21.855], [7.578, 6.285, 19.854], [6.33, 9.776, 21.436], [1.614, 0.117, 15.775], [3.563, 7.99, 18.261], [10.258, 1.227, 16.301], [1.082, 6.277, 21.428], [7.4, 2.83, 17.63], [10.134, 4.476, 16.71], [3.814, 9.218, 16.159], [3.744, 8.026, 20.323], [6.326, 6.277, 21.436], [0.993, 1.091, 17.962], [3.798, 2.689, 16.285], [8.991, 8.028, 20.337], [0.725, 8.256, 14.61], [7.577, 9.778, 19.85], [2.353, 9.318, 14.321], [4.861, 6.279, 20.036], [10.439, 4.53, 21.857], [0.715, 6.086, 16.187], [2.38, 8.03, 21.802], [3.583, 0.87, 18.074], [10.107, 6.28, 20.042], [2.131, 9.906, 17.676], [9.997, 7.856, 16.133], [0.97, 4.49, 18.162], [3.747, 4.528, 20.32], [6.253, 1.229, 17.957], [1.687, 10.222, 12.82], [2.334, 2.779, 19.838], [8.747, 4.557, 18.246], [2.38, 4.524, 21.795], [7.376, 6.189, 17.723], [3.749, 1.027, 20.321], [8.995, 4.529, 20.335], [10.44, 1.028, 21.855], [10.11, 2.78, 20.043], [1.085, 9.774, 21.428], [8.53, 8.022, 18.071], [8.997, 1.028, 20.332], [2.38, 1.025, 21.792], [8.952, 2.85, 16.256], [4.965, 0.977, 16.355], [2.331, 6.283, 19.842], [10.438, 8.025, 21.859], [7.582, 2.782, 19.849], [2.532, 9.057, 11.435], [9.867, 9.519, 13.156], [3.732, 3.986, 12.91], [7.733, 5.287, 8.667], [8.002, 2.577, 13.184], [6.546, 8.639, 15.133], [2.003, 0.9, 11.398], [1.039, 8.168, 17.6], [6.473, 10.039, 16.183], [4.588, 4.463, 16.722], [1.929, 1.933, 14.282], [0.03, 3.426, 12.164]]}, "structure_after_r2SCAN": {"cell_angstrom": [10.5, 10.5, 27.0], "elements": "O O O O Si O O Si Si Si O O Si O O O O Si Si O O O O O Si Si O Si O O O O O Si Si Si O Si Si Si Si O O O O O O Si O O O O O O O O O O Si Si Si O O Si O O Si O O O Si O O O O O Hf O O Hf O O O O Hf O O O O O O O Hf O Hf O Hf O O Hf O O Hf Hf Hf Hf O Hf Hf O O Hf O O Hf O O O O O O Hf Hf O Hf O O O O O Hf Hf Hf O O Hf O Hf O O Hf O O O Li Na Li Li O Li Li O O Li Na O", "tags": "101101000001100010010001011001010111111110001101100101011110111010010001211112222122122111112211122211121112211212122121211121121212222212211222111111111111", "positions_angstrom": [[2.483, 6.899, 10.171], [8.428, 9.501, 7.287], [1.06, 2.84, 9.606], [2.385, 4.557, 11.195], [6.46, 1.243, 5.811], [8.213, 7.402, 12.006], [7.334, 5.438, 5.528], [0.918, 10.482, 6.325], [5.293, 10.36, 8.056], [8.407, 6.592, 5.986], [3.147, 2.494, 5.894], [10.199, 1.668, 13.937], [7.225, 7.248, 10.714], [2.041, 4.934, 5.864], [6.105, 4.55, 7.778], [6.341, 0.931, 7.403], [5.286, 2.748, 9.563], [0.314, 2.493, 8.138], [7.405, 8.448, 7.983], [1.873, 10.214, 9.896], [0.814, 1.424, 7.047], [8.409, 8.034, 5.156], [5.873, 8.886, 7.594], [4.576, 5.274, 9.886], [0.693, 5.272, 6.732], [5.877, 1.385, 10.257], [5.682, 1.221, 11.826], [3.574, 0.929, 5.939], [9.287, 2.164, 8.531], [5.935, 7.698, 13.816], [3.861, 0.274, 7.415], [4.065, 6.159, 12.311], [2.281, 0.068, 5.427], [0.668, 9.547, 9.152], [3.41, 5.766, 10.864], [0.91, 4.043, 10.76], [5.513, 3.358, 13.251], [1.004, 6.647, 9.496], [8.992, 1.158, 9.821], [9.575, 2.408, 12.676], [4.564, 8.271, 16.581], [7.872, 6.982, 7.478], [10.147, 10.115, 5.376], [5.003, 0.852, 5.141], [4.492, 0.996, 14.154], [0.241, 8.032, 9.636], [0.218, 3.897, 7.396], [4.689, 1.964, 12.882], [6.124, 7.943, 16.836], [9.927, 5.966, 5.961], [1.153, 6.205, 7.959], [5.724, 7.778, 11.202], [7.592, 0.254, 5.15], [5.132, 0.086, 9.622], [3.555, 4.084, 7.904], [7.411, 1.174, 9.898], [7.256, 5.79, 10.162], [9.493, 1.449, 11.344], [6.955, 3.547, 14.012], [6.264, 4.364, 6.146], [4.886, 7.62, 12.572], [9.762, 10.322, 9.428], [0.211, 5.392, 10.178], [4.898, 4.13, 8.818], [1.183, 3.446, 15.823], [6.743, 2.852, 5.696], [3.355, 4.049, 6.279], [6.691, 2.788, 15.428], [0.94, 9.397, 7.529], [4.732, 4.597, 5.59], [8.635, 9.6, 5.678], [7.579, 8.406, 9.57], [5.08, 10.284, 19.771], [8.834, 6.551, 15.809], [7.254, 5.103, 14.118], [6.518, 5.014, 17.241], [2.558, 3.304, 17.402], [7.848, 1.537, 21.531], [2.551, 10.282, 19.565], [1.308, 3.284, 21.153], [7.848, 8.54, 21.542], [9.623, 10.348, 16.212], [7.848, 5.033, 21.537], [5.405, 5.038, 21.579], [7.921, 10.436, 17.396], [5.405, 8.532, 21.582], [5.084, 3.286, 19.766], [3.74, 8.699, 12.772], [9.017, 1.629, 17.864], [3.744, 7.012, 15.972], [3.644, 5.079, 17.923], [8.64, 8.697, 14.436], [6.553, 3.285, 21.16], [10.327, 10.283, 19.774], [7.807, 7.001, 13.88], [3.36, 2.522, 12.242], [2.297, 6.715, 17.45], [5.406, 1.536, 21.582], [7.8, 6.793, 19.582], [6.552, 10.284, 21.163], [1.81, 0.61, 15.56], [3.752, 8.473, 18.0], [10.434, 1.694, 16.124], [1.303, 6.785, 21.156], [7.6, 3.303, 17.387], [10.347, 4.952, 16.426], [4.028, 9.712, 15.949], [3.965, 8.534, 20.051], [6.548, 6.785, 21.163], [1.206, 1.587, 17.748], [4.016, 3.175, 16.017], [9.212, 8.536, 20.064], [0.971, 8.759, 14.383], [7.798, 10.286, 19.578], [2.602, 9.835, 14.124], [5.082, 6.786, 19.763], [10.661, 5.038, 21.584], [0.893, 6.583, 15.924], [2.602, 8.538, 21.529], [3.792, 1.371, 17.826], [10.328, 6.788, 19.77], [2.324, 10.385, 17.439], [10.194, 8.36, 15.838], [1.189, 4.973, 17.865], [3.968, 5.036, 20.048], [6.466, 1.672, 17.733], [1.926, 10.703, 12.602], [2.555, 3.287, 19.565], [8.978, 5.068, 17.966], [2.602, 5.031, 21.522], [7.585, 6.673, 17.494], [3.97, 1.535, 20.048], [9.216, 5.036, 20.062], [10.662, 1.536, 21.582], [10.331, 3.288, 19.77], [1.307, 10.282, 21.155], [8.748, 8.488, 17.804], [9.219, 1.536, 20.06], [2.602, 1.532, 21.519], [9.132, 3.341, 15.993], [5.146, 1.427, 16.178], [2.552, 6.791, 19.569], [10.659, 8.533, 21.586], [7.804, 3.29, 19.576], [2.717, 9.436, 11.32], [10.134, 9.9, 12.902], [3.9, 4.31, 13.0], [7.766, 5.268, 8.646], [8.09, 2.926, 13.01], [6.866, 9.566, 14.396], [2.18, 1.247, 11.091], [1.238, 8.66, 17.336], [6.67, 10.497, 15.895], [4.81, 4.957, 16.474], [1.912, 2.336, 13.909], [0.134, 3.556, 12.093]]}, "run_times": ["melt and quench of 2 cells with the learned potential PET-MAD, 64 runs (156 atoms): 2,222 to 4,991 s each on 4 vCPUs (AMD EPYC, Intel Xeon).", "r²SCAN relaxation, 127 runs (156 atoms): 95 to 758 s each on 16 vCPUs (AMD EPYC, Intel Xeon).", "HSE06 single point, 4 runs (156 atoms): 324 to 595 s each on 16 vCPUs (AMD EPYC, Intel Xeon)."]}